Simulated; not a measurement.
{"formula": "Ca2ZnGa7", "space_group": "P-4m2", "property": "Bader charges", "method": {"name": "r²SCAN, with Bader's analysis of the density", "program": "our DFT code", "known_error": "In our tests on over 100 crystals, our DFT code's and VASP's mean charges of an element differed by 0.01 e in the median, and by about 0.3 e at most, in perchlorates, where our DFT code's match a calculation with all the electrons."}, "notes": ["Sites are numbered by element in the order of the structure's list, and are given only where an element's atoms differ by 0.05 e or more.", "A Bader charge is not an oxidation state: in a salt it's usually smaller, and in an alloy it also counts how the atoms share the space.", "Our own script averages the atoms' charges, and gives any maximum of the density on a bond between two like atoms of a non-metal or metalloid to those atoms.", "Electrons between the atoms, as in an electride, count as an atom's unless the density has a maximum there."], "structure": {"cell": {"a": 4.248, "c": 10.773}, "sites": [["Ca", "2g", 0, 0.5, 0.2471], ["Zn", "1a", 0, 0, 0], ["Ga", "1b", 0.5, 0.5, 0], ["Ga", "1c", 0.5, 0.5, 0.5], ["Ga", "1d", 0, 0, 0.5], ["Ga", "2g", 0, 0.5, 0.6377], ["Ga", "2g", 0, 0.5, 0.8652]], "relaxed_in": "r²SCAN", "starting_structure": "a calculated one from the Alexandria database"}, "values": {"mean_charges_e": {"Ca": 1.4, "Zn": -0.13, "Ga": -0.38}, "charges_of_unlike_sites_e": {"Ga1": -0.2, "Ga2": -0.2, "Ga3": -0.2, "Ga4": -0.49, "Ga5": -0.54}, "mean_basin_volumes_Å3": {"Ca": 14.7, "Zn": 18.0, "Ga": 21.0}}, "ground_state": {"method": "r²SCAN", "program": "our DFT code", "energy_above_hull_meV_per_atom": 1, "magnetic_order": "none"}, "run_times": {"this_property": ["Our DFT code, r²SCAN single point with Bader charges (10 atoms, 432 k-points): 29 s on 4 vCPUs (AMD EPYC)."]}}